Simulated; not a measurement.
{"formula": "La3LuSe6", "space_group": "Pnnm", "property": "relaxed structure and ground state", "method": {"name": "RPBE", "program": "dft", "in_general": "The crystal is relaxed with density functional theory in a plane-wave PAW code, using RPBE, a GGA functional, with spin. DFT starts from a learned potential's guess (PET-MAD or PET-OMat) where that lies near the starting structure, and from the starting structure too where the guess goes far. A few collinear magnetic orders are tried wherever a moment survives, and the relaxation keeps the starting symmetry unless such an order lowers it. All this is at 0 K, for perfectly ordered crystals, without zero-point energy, spin–orbit coupling, a Hubbard U or long-range dispersion forces."}, "values": {"volume_Å3_per_atom": 28.47, "density_g_per_cm3": 6.22, "formation_energy_eV_per_atom": -1.919, "band_gap_eV": 0.66, "least_direct_gap_eV": 0.66, "magnetic_order": "none"}, "structure": {"cell": {"a": 14.949, "b": 17.992, "c": 4.234}, "sites": [["La", "4g", 0.2492, 0.1026, 0], ["La", "4g", 0.3172, 0.8505, 0], ["La", "4g", 0.4541, 0.2802, 0], ["Lu", "2a", 0, 0, 0], ["Lu", "2c", 0, 0.5, 0], ["Se", "4g", 0.1063, 0.2479, 0], ["Se", "4g", 0.1212, 0.8866, 0], ["Se", "4g", 0.1858, 0.7097, 0], ["Se", "4g", 0.1874, 0.4779, 0], ["Se", "4g", 0.4081, 0.5779, 0], ["Se", "4g", 0.4791, 0.1045, 0]], "relaxed_in": "RPBE", "starting_structure": "a measured one from the Crystallography Open Database", "before_relaxation": {"space_group": "Pnnm", "cell": {"a": 14.62, "b": 17.574, "c": 4.154}, "sites": [["La", "4g", 0.2483, 0.0998, 0], ["La", "4g", 0.3191, 0.8488, 0], ["La", "4g", 0.4509, 0.2814, 0], ["Lu", "2a", 0, 0, 0], ["Lu", "2c", 0, 0.5, 0], ["Se", "4g", 0.105, 0.2457, 0], ["Se", "4g", 0.1255, 0.8902, 0], ["Se", "4g", 0.1866, 0.7102, 0], ["Se", "4g", 0.1875, 0.4764, 0], ["Se", "4g", 0.4091, 0.5785, 0], ["Se", "4g", 0.4767, 0.1051, 0]]}}, "measured": ["Measured at 193 K: a = 14.620 Å, b = 17.574 Å and c = 4.154 Å (Jin et al., Inorganic Chemistry, 2007; COD 4338937). The relaxed volume is 6.7% larger. In the measured cell, the relaxed fractional coordinates put every atom within 0.09 Å of its measured place."], "notes_on_the_results": {"notes": ["Relaxed La₃LuSe₆: space group Pnnm, 40 atoms in the primitive cell, 28.47 Å³ per atom, 6.22 g/cm³", "Neighbours: La1 has 8 Se at 3.02 to 3.44 Å. La2 has 7 Se at 3.00 to 3.20 Å. La3 has 8 Se at 3.07 to 3.28 Å. Lu1 and Lu2 have 6 Se at 2.73 to 2.89 Å [LuSe₆ octahedron, angles 84 to 96°]. Se1 and Se3 have 5 La at 3.02 to 3.38 Å. Se2 has 1 Lu at 2.73 Å and 3 La (1 at 3.00 and 2 at 3.07 Å). Se4 has 1 Lu at 2.83 Å and 4 La (2 at 3.12 and 2 at 3.23 Å). Se5 and Se6 have 2 Lu at 2.85 to 2.89 Å and 3 La at 3.15 to 3.44 Å.", "Formation energy: −1.919 eV per atom, from double hcp La (space group P6_3/mmc), hcp Lu (space group P6_3/mmc) and trigonal Se (space group P3_121).", "Magnetism: no moments survive from a start with parallel spins.", "Band gap (RPBE): 0.66 eV, direct, at Γ."]}, "run_times": {"this_calculation": ["The learned potential PET-MAD, first guess at the structure, which DFT may not use (40 atoms): 10 s on 4 vCPUs (AMD EPYC).", "RPBE single point (40 atoms, 8 k-points, spin-polarised): 56 s on 4 vCPUs (AMD EPYC).", "RPBE single point, 2 runs (40 atoms): 18 s (40 k-points) and 22 s (48 k-points) on 16 vCPUs (AMD EPYC).", "RPBE relaxation (40 atoms, 16 k-points, 6 steps): 32 s on 16 vCPUs (AMD EPYC).", "RPBE single point with band energies, 2 runs (40 atoms, 24 k-points): 20 s (bands at 4 k-points) and 46 s (bands at 51 k-points) on 16 vCPUs (AMD EPYC).", "Together these used 41 vCPU-minutes."]}}